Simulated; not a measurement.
{"material": "amorphous Al₀.₆Ga₀.₄O₁.₂₉N₀.₁₄ on 4H-SiC", "family": "amorphous insulators on GaN and silicon carbide", "design": {"channel": "4H-SiC", "host": "Al", "guest": "Ga", "share": 0.4, "nitrogen": 0.1}, "what": "one periodic stack of amorphous Al₀.₆Ga₀.₄O₁.₂₉N₀.₁₄ and 4H-SiC(0001), with two interfaces", "formula": "Al29Ga19C120H24N8O72Si120", "method": "Quenched from the melt with the learned potential PET-MAD, and partly relaxed in r²SCAN with the channel's inner planes held. The barriers use this stack's line-up, HSE06 edges for the channel, and dielectric-dependent PBE0 edges for the vibrating glass. The channel is two mirrored halves, whose backs are capped with hydrogen and face each other across a gap.", "check_against_measurements": {"summary": "Barriers for holes were compared with 18 photoemission values from three groups, mostly of simple oxides on GaN. A change of insulator within one group's values was 0.63 eV off, against 1.03 eV for predicting no change, but among the metal oxides alone it was hardly better than predicting no change. Barriers for electrons failed the same check (1.6 eV off, no better than no change), and oxynitrides, the interface's own dipole and the other properties are unchecked.", "properties": {"barrier for holes": {"bar": "missed, with an error in a change of 0.63 eV, where 0.5 was allowed and predicting no change gives 1.03", "least_change_taken_as_resolved": "0.65 eV"}}, "failed": {"barrier for electrons": "an error in a change of 1.63 eV, against a bar of 0.50 and 1.60 for predicting no change"}}, "known_limit": "Against 12 measured cases on GaN and SiC, ten of this method's conduction edges were within about 0.8 eV, as often high as low. MgO's was about 3 eV too low, and that of an oxide of Al and Ti 1.5 eV too high. So a change in the barrier for electrons between insulators was no better than predicting none.", "caveats": ["By our own rule, a cell is partly crystallised if its cations' strongest Bragg peak is over half a perfect crystal's. Glassy ones have 0.15 to 0.4 of it, and some lie between.", "The hybrid's gaps of these glasses can miss those of real films by about 2 eV either way. Silica's is 9.9 eV against a measured 8.9 (Afanas'ev and Stesmans, 2000), and MgO's barriers on GaN are 2.3 eV for holes and 0.1 for electrons, against a measured 1.2 and 2.8 (Supardan and colleagues, 2019)."], "against_photoemission": "This very pair wasn't compared. In the check's Al₂O₃ on 4H-SiC, the insulator's conduction edge over the channel's valence edge is 0.82 eV below one group's measured value, and the barrier for holes is 0.71 eV above one group's measured value. Nitrogen moves the valence edge, and this design may miss by another amount.", "quench_ps": 13.8, "partly_crystallised": false, "strongest_bragg_peak_of_the_cations": 0.243, "barriers_ev": {"electrons": 0.309, "holes": 2.115}, "r2scan_gap_at_one_k_point_ev": 2.674, "largest_force_left_ev_angstrom": 0.06, "structure_from_learned_potential": {"lattice_angstrom": [[9.228, 5.328, 0.0], [-9.228, 5.328, 0.0], [0.0, 0.0, 44.997]], "sites_fractional": [["Si", 0.006, 0.5049, 0.6081], ["Si", 0.168, 0.8368, 0.6098], ["Si", 0.0029, 0.0001, 0.6104], ["Si", 0.1688, 0.3333, 0.6086], ["Si", 0.3409, 0.67, 0.6102], ["Si", 0.3349, 0.168, 0.6089], ["Si", 0.5027, 0.5003, 0.6071], ["Si", 0.6683, 0.8315, 0.6098], ["Si", 0.4991, 0.9978, 0.6107], ["Si", 0.6742, 0.3397, 0.6092], ["Si", 0.8349, 0.6663, 0.6086], ["Si", 0.8392, 0.1738, 0.6101], ["C", 0.174, 0.6721, 0.5962], ["C", 0.3348, 0.0005, 0.5955], ["C", 0.1669, 0.1653, 0.5949], ["C", 0.336, 0.5022, 0.5953], ["C", 0.5044, 0.835, 0.5955], ["C", 0.5041, 0.3339, 0.5953], ["C", 0.6697, 0.6679, 0.5943], ["C", 0.8357, 0.0022, 0.5974], ["C", 0.668, 0.168, 0.597], ["C", 0.8378, 0.5031, 0.5941], ["C", 0.0009, 0.8338, 0.5955], ["C", 0.0033, 0.3364, 0.5946], ["Si", 0.1684, 0.6681, 0.5535], ["Si", 0.3334, 0.9997, 0.5535], ["Si", 0.1661, 0.1658, 0.5532], ["Si", 0.3336, 0.5007, 0.5531], ["Si", 0.5006, 0.8335, 0.5534], ["Si", 0.5008, 0.3332, 0.553], ["Si", 0.6673, 0.6672, 0.5528], ["Si", 0.8338, 0.0006, 0.5539], ["Si", 0.6666, 0.1668, 0.5539], ["Si", 0.8338, 0.5005, 0.5527], ["Si", 0.0003, 0.8336, 0.5533], ["Si", 0.0002, 0.3335, 0.553], ["C", 0.1667, 0.5, 0.5392], ["C", 0.3333, 0.8333, 0.5392], ["C", 0.1667, 1.0, 0.5392], ["C", 0.3333, 0.3333, 0.5392], ["C", 0.5, 0.6667, 0.5392], ["C", 0.5, 0.1667, 0.5392], ["C", 0.6667, 0.5, 0.5392], ["C", 0.8333, 0.8333, 0.5392], ["C", 0.6667, 1.0, 0.5392], ["C", 0.8333, 0.3333, 0.5392], ["C", 0.0, 0.6667, 0.5392], ["C", 0.0, 0.1667, 0.5392], ["Si", 0.1667, 0.5, 0.4971], ["Si", 0.3333, 0.8333, 0.4971], ["Si", 0.1667, 1.0, 0.4971], ["Si", 0.3333, 0.3333, 0.4971], ["Si", 0.5, 0.6667, 0.4971], ["Si", 0.5, 0.1667, 0.4971], ["Si", 0.6667, 0.5, 0.4971], ["Si", 0.8333, 0.8333, 0.4971], ["Si", 0.6667, 1.0, 0.4971], ["Si", 0.8333, 0.3333, 0.4971], ["Si", 0.0, 0.6667, 0.4971], ["Si", 0.0, 0.1667, 0.4971], ["C", 0.1667, 0.6667, 0.4831], ["C", 0.3333, 0.0, 0.4831], ["C", 0.1667, 0.1667, 0.4831], ["C", 0.3333, 0.5, 0.4831], ["C", 0.5, 0.8333, 0.4831], ["C", 0.5, 0.3333, 0.4831], ["C", 0.6667, 0.6667, 0.4831], ["C", 0.8333, 0.0, 0.4831], ["C", 0.6667, 0.1667, 0.4831], ["C", 0.8333, 0.5, 0.4831], ["C", 0.0, 0.8333, 0.4831], ["C", 0.0, 0.3333, 0.4831], ["Si", 0.1667, 0.6667, 0.4411], ["Si", 0.3333, 0.0, 0.4411], ["Si", 0.1667, 0.1667, 0.4411], ["Si", 0.3333, 0.5, 0.4411], ["Si", 0.5, 0.8333, 0.4411], ["Si", 0.5, 0.3333, 0.4411], ["Si", 0.6667, 0.6667, 0.4411], ["Si", 0.8333, 0.0, 0.4411], ["Si", 0.6667, 0.1667, 0.4411], ["Si", 0.8333, 0.5, 0.4411], ["Si", 0.0, 0.8333, 0.4411], ["Si", 0.0, 0.3333, 0.4411], ["C", 1.0, 0.5, 0.4273], ["C", 0.1667, 0.8333, 0.4273], ["C", 0.0, 0.0, 0.4273], ["C", 0.1667, 0.3333, 0.4273], ["C", 0.3333, 0.6667, 0.4273], ["C", 0.3333, 0.1667, 0.4273], ["C", 0.5, 0.5, 0.4273], ["C", 0.6667, 0.8333, 0.4273], ["C", 0.5, 1.0, 0.4273], ["C", 0.6667, 0.3333, 0.4273], ["C", 0.8333, 0.6667, 0.4273], ["C", 0.8333, 0.1667, 0.4273], ["Si", 1.0, 0.5, 0.3852], ["Si", 0.1667, 0.8333, 0.3852], ["Si", 0.0, 0.0, 0.3852], ["Si", 0.1667, 0.3333, 0.3852], ["Si", 0.3333, 0.6667, 0.3852], ["Si", 0.3333, 0.1667, 0.3852], ["Si", 0.5, 0.5, 0.3852], ["Si", 0.6667, 0.8333, 0.3852], ["Si", 0.5, 1.0, 0.3852], ["Si", 0.6667, 0.3333, 0.3852], ["Si", 0.8333, 0.6667, 0.3852], ["Si", 0.8333, 0.1667, 0.3852], ["C", 0.1667, 0.6667, 0.3712], ["C", 0.3333, 0.0, 0.3712], ["C", 0.1667, 0.1667, 0.3712], ["C", 0.3333, 0.5, 0.3712], ["C", 0.5, 0.8333, 0.3712], ["C", 0.5, 0.3333, 0.3712], ["C", 0.6667, 0.6667, 0.3712], ["C", 0.8333, 0.0, 0.3712], ["C", 0.6667, 0.1667, 0.3712], ["C", 0.8333, 0.5, 0.3712], ["C", 0.0, 0.8333, 0.3712], ["C", 0.0, 0.3333, 0.3712], ["H", 0.1667, 0.6667, 0.3474], ["H", 0.3333, 0.0, 0.3474], ["H", 0.1667, 0.1667, 0.3474], ["H", 0.3333, 0.5, 0.3474], ["H", 0.5, 0.8333, 0.3474], ["H", 0.5, 0.3333, 0.3474], ["H", 0.6667, 0.6667, 0.3474], ["H", 0.8333, 0.0, 0.3474], ["H", 0.6667, 0.1667, 0.3474], ["H", 0.8333, 0.5, 0.3474], ["H", 0.0, 0.8333, 0.3474], ["H", 0.0, 0.3333, 0.3474], ["Si", 0.0008, 0.5059, 0.0022], ["Si", 0.1624, 0.8329, 0.0001], ["Si", 0.9983, 0.999, 0.9982], ["Si", 0.1663, 0.3356, 0.0021], ["Si", 0.3316, 0.6729, 0.9997], ["Si", 0.3319, 0.172, 0.0006], ["Si", 0.498, 0.5093, 0.9977], ["Si", 0.661, 0.8407, 0.9986], ["Si", 0.4996, 0.0042, 0.0007], ["Si", 0.6662, 0.3391, 0.9993], ["Si", 0.8304, 0.6683, 0.9987], ["Si", 0.8359, 0.1736, 0.9984], ["C", 0.1668, 0.6712, 0.0148], ["C", 0.3309, 0.0034, 0.0132], ["C", 0.1649, 0.1677, 0.0141], ["C", 0.332, 0.5052, 0.0135], ["C", 0.4959, 0.8372, 0.0147], ["C", 0.4991, 0.3397, 0.013], ["C", 0.6656, 0.6725, 0.0124], ["C", 0.8332, 0.0045, 0.0123], ["C", 0.6672, 0.1714, 0.0131], ["C", 0.8314, 0.5031, 0.0136], ["C", 0.9966, 0.8333, 0.0136], ["C", 0.0002, 0.3374, 0.0148], ["Si", 0.1671, 0.6677, 0.0564], ["Si", 0.3328, 0.0004, 0.0558], ["Si", 0.1662, 0.1663, 0.0561], ["Si", 0.3336, 0.5014, 0.0558], ["Si", 0.4993, 0.8339, 0.0562], ["Si", 0.5, 0.3349, 0.0555], ["Si", 0.6666, 0.6679, 0.055], ["Si", 0.8333, 0.0007, 0.055], ["Si", 0.6671, 0.1674, 0.0556], ["Si", 0.8325, 0.5005, 0.0559], ["Si", 0.9989, 0.8331, 0.0556], ["Si", 0.9998, 0.3335, 0.0564], ["C", 0.1667, 0.5, 0.0698], ["C", 0.3333, 0.8333, 0.0698], ["C", 0.1667, 1.0, 0.0698], ["C", 0.3333, 0.3333, 0.0698], ["C", 0.5, 0.6667, 0.0698], ["C", 0.5, 0.1667, 0.0698], ["C", 0.6667, 0.5, 0.0698], ["C", 0.8333, 0.8333, 0.0698], ["C", 0.6667, 1.0, 0.0698], ["C", 0.8333, 0.3333, 0.0698], ["C", 0.0, 0.6667, 0.0698], ["C", 0.0, 0.1667, 0.0698], ["Si", 0.1667, 0.5, 0.1119], ["Si", 0.3333, 0.8333, 0.1119], ["Si", 0.1667, 1.0, 0.1119], ["Si", 0.3333, 0.3333, 0.1119], ["Si", 0.5, 0.6667, 0.1119], ["Si", 0.5, 0.1667, 0.1119], ["Si", 0.6667, 0.5, 0.1119], ["Si", 0.8333, 0.8333, 0.1119], ["Si", 0.6667, 1.0, 0.1119], ["Si", 0.8333, 0.3333, 0.1119], ["Si", 0.0, 0.6667, 0.1119], ["Si", 0.0, 0.1667, 0.1119], ["C", 0.1667, 0.6667, 0.1259], ["C", 0.3333, 0.0, 0.1259], ["C", 0.1667, 0.1667, 0.1259], ["C", 0.3333, 0.5, 0.1259], ["C", 0.5, 0.8333, 0.1259], ["C", 0.5, 0.3333, 0.1259], ["C", 0.6667, 0.6667, 0.1259], ["C", 0.8333, 0.0, 0.1259], ["C", 0.6667, 0.1667, 0.1259], ["C", 0.8333, 0.5, 0.1259], ["C", 0.0, 0.8333, 0.1259], ["C", 0.0, 0.3333, 0.1259], ["Si", 0.1667, 0.6667, 0.1679], ["Si", 0.3333, 0.0, 0.1679], ["Si", 0.1667, 0.1667, 0.1679], ["Si", 0.3333, 0.5, 0.1679], ["Si", 0.5, 0.8333, 0.1679], ["Si", 0.5, 0.3333, 0.1679], ["Si", 0.6667, 0.6667, 0.1679], ["Si", 0.8333, 0.0, 0.1679], ["Si", 0.6667, 0.1667, 0.1679], ["Si", 0.8333, 0.5, 0.1679], ["Si", 0.0, 0.8333, 0.1679], ["Si", 0.0, 0.3333, 0.1679], ["C", 1.0, 0.5, 0.1817], ["C", 0.1667, 0.8333, 0.1817], ["C", 0.0, 0.0, 0.1817], ["C", 0.1667, 0.3333, 0.1817], ["C", 0.3333, 0.6667, 0.1817], ["C", 0.3333, 0.1667, 0.1817], ["C", 0.5, 0.5, 0.1817], ["C", 0.6667, 0.8333, 0.1817], ["C", 0.5, 1.0, 0.1817], ["C", 0.6667, 0.3333, 0.1817], ["C", 0.8333, 0.6667, 0.1817], ["C", 0.8333, 0.1667, 0.1817], ["Si", 1.0, 0.5, 0.2238], ["Si", 0.1667, 0.8333, 0.2238], ["Si", 0.0, 0.0, 0.2238], ["Si", 0.1667, 0.3333, 0.2238], ["Si", 0.3333, 0.6667, 0.2238], ["Si", 0.3333, 0.1667, 0.2238], ["Si", 0.5, 0.5, 0.2238], ["Si", 0.6667, 0.8333, 0.2238], ["Si", 0.5, 1.0, 0.2238], ["Si", 0.6667, 0.3333, 0.2238], ["Si", 0.8333, 0.6667, 0.2238], ["Si", 0.8333, 0.1667, 0.2238], ["C", 0.1667, 0.6667, 0.2378], ["C", 0.3333, 0.0, 0.2378], ["C", 0.1667, 0.1667, 0.2378], ["C", 0.3333, 0.5, 0.2378], ["C", 0.5, 0.8333, 0.2378], ["C", 0.5, 0.3333, 0.2378], ["C", 0.6667, 0.6667, 0.2378], ["C", 0.8333, 0.0, 0.2378], ["C", 0.6667, 0.1667, 0.2378], ["C", 0.8333, 0.5, 0.2378], ["C", 0.0, 0.8333, 0.2378], ["C", 0.0, 0.3333, 0.2378], ["H", 0.1667, 0.6667, 0.2616], ["H", 0.3333, 0.0, 0.2616], ["H", 0.1667, 0.1667, 0.2616], ["H", 0.3333, 0.5, 0.2616], ["H", 0.5, 0.8333, 0.2616], ["H", 0.5, 0.3333, 0.2616], ["H", 0.6667, 0.6667, 0.2616], ["H", 0.8333, 0.0, 0.2616], ["H", 0.6667, 0.1667, 0.2616], ["H", 0.8333, 0.5, 0.2616], ["H", 0.0, 0.8333, 0.2616], ["H", 0.0, 0.3333, 0.2616], ["O", 0.3942, 0.291, 0.7486], ["O", 0.5191, 0.0415, 0.8], ["O", 0.6607, 0.2347, 0.8507], ["Ga", 0.3338, 0.989, 0.8969], ["O", 0.5679, 0.3662, 0.6959], ["O", 0.2032, 0.5284, 0.7371], ["O", 0.0218, 0.3424, 0.694], ["O", 0.3329, 0.1699, 0.6446], ["O", 0.9789, 0.9252, 0.8121], ["Ga", 0.4714, 0.5, 0.8657], ["N", 0.1388, 0.6698, 0.8624], ["O", 0.1558, 0.3208, 0.9648], ["Al", 0.0154, 0.3559, 0.9493], ["Ga", 0.1903, 0.0466, 0.6695], ["Ga", 0.0258, 0.8529, 0.9395], ["O", 0.6631, 0.8102, 0.6466], ["O", 0.8521, 0.2054, 0.6462], ["N", 0.0207, 0.0017, 0.9606], ["Al", 0.4914, 0.8779, 0.7836], ["Ga", 0.9413, 0.5849, 0.8723], ["O", 0.9192, 0.3386, 0.7506], ["Al", 0.5041, 0.6387, 0.6686], ["O", 0.6523, 0.5722, 0.9115], ["O", 0.1827, 0.1724, 0.8547], ["O", 0.123, 0.7794, 0.8014], ["O", 0.8343, 0.3253, 0.8018], ["O", 0.5976, 0.329, 0.7949], ["Al", 0.8647, 0.3828, 0.6669], ["Ga", 0.8252, 0.8199, 0.6723], ["Ga", 0.2373, 0.8288, 0.8363], ["O", 0.8262, 0.7919, 0.7537], ["O", 0.8584, 0.2053, 0.9625], ["O", 0.0847, 0.076, 0.753], ["O", 0.169, 0.3279, 0.6438], ["Al", 0.1698, 0.6782, 0.7754], ["Al", 0.4827, 0.8467, 0.9419], ["N", 0.345, 0.5085, 0.8353], ["Al", 0.3259, 0.9143, 0.7271], ["O", 0.9345, 0.5323, 0.6955], ["O", 0.3426, 0.8, 0.7571], ["Al", 0.1797, 0.3997, 0.8963], ["O", 0.8585, 0.9512, 0.8841], ["O", 0.8364, 0.663, 0.962], ["Ga", 0.5599, 0.1892, 0.705], ["O", 0.7005, 0.3715, 0.6461], ["Al", 0.7291, 0.3787, 0.8232], ["Ga", 0.0594, 0.7188, 0.679], ["O", 0.5534, 0.7781, 0.9127], ["Al", 0.6534, 0.4954, 0.666], ["O", 0.0746, 0.2378, 0.8016], ["Al", 0.6719, 0.8519, 0.8805], ["O", 0.1621, 0.8462, 0.647], ["O", 0.7367, 0.4993, 0.7464], ["Ga", 0.1895, 0.339, 0.683], ["Al", 0.0283, 0.4761, 0.7243], ["O", 0.1531, 0.991, 0.9083], ["Al", 0.1682, 0.1698, 0.9456], ["O", 0.126, 0.5206, 0.7979], ["Al", 0.1043, 0.0807, 0.7929], ["Ga", 0.1885, 0.5573, 0.839], ["N", 0.3572, 0.0106, 0.8539], ["Al", 0.4929, 0.7206, 0.8322], ["O", 0.5822, 0.7745, 0.7981], ["O", 0.5037, 0.9843, 0.7058], ["O", 0.6544, 0.3365, 0.9625], ["Al", 0.3423, 0.1702, 0.8425], ["O", 0.0052, 0.5141, 0.644], ["O", 0.0365, 0.6358, 0.7473], ["Ga", 0.0486, 0.0626, 0.8856], ["Al", 0.2536, 0.1354, 0.7312], ["O", 0.6607, 0.6415, 0.6883], ["Al", 0.9951, 0.344, 0.7868], ["O", 0.0907, 0.3667, 0.8612], ["O", 0.2964, 0.1568, 0.8041], ["O", 0.3655, 0.6809, 0.6474], ["O", 0.5849, 0.9152, 0.854], ["O", 0.4843, 0.9775, 0.6466], ["Al", 0.6535, 0.7578, 0.7647], ["O", 0.3606, 0.7685, 0.8171], ["O", 0.0015, 0.9862, 0.6478], ["Ga", 0.7445, 0.3371, 0.7646], ["O", 0.4975, 0.0137, 0.9633], ["Al", 0.3983, 0.8378, 0.673], ["N", 0.8308, 0.5705, 0.8371], ["O", 0.014, 0.5086, 0.9657], ["O", 0.8246, 0.6589, 0.6457], ["O", 0.6056, 0.6912, 0.8582], ["O", 0.3363, 0.1789, 0.9624], ["Ga", 0.5509, 0.4486, 0.7322], ["Al", 0.6132, 0.2995, 0.8834], ["Ga", 0.941, 0.7428, 0.8165], ["O", 0.7475, 0.2412, 0.693], ["O", 0.1052, 0.4776, 0.9193], ["O", 0.5131, 0.5043, 0.6438], ["O", 0.5202, 0.6022, 0.7451], ["Al", 0.7898, 0.5552, 0.9276], ["O", 0.3644, 0.4906, 0.6932], ["Al", 0.3753, 0.5991, 0.7243], ["O", 0.1515, 0.8133, 0.9634], ["Ga", 0.1616, 0.6713, 0.9358], ["Ga", 0.8632, 0.1561, 0.6864], ["O", 0.3185, 0.0578, 0.7014], ["Ga", 0.892, 0.6702, 0.733], ["Al", 0.5458, 0.0479, 0.8396], ["O", 0.2422, 0.7769, 0.6968], ["O", 0.5823, 0.1922, 0.7464], ["O", 0.6273, 0.9041, 0.7529], ["Al", 0.6242, 0.9199, 0.715], ["O", 0.3272, 0.8331, 0.918], ["N", 0.9716, 0.8178, 0.7011], ["Al", 0.5033, 0.1782, 0.9474], ["O", 0.3314, 0.6903, 0.9627], ["O", 0.4876, 0.5218, 0.9621], ["Al", 0.5201, 0.6005, 0.9266], ["O", 0.6302, 0.8505, 0.964], ["Ga", 0.9404, 0.9522, 0.7274], ["Al", 0.4457, 0.1721, 0.7765], ["O", 0.4869, 0.755, 0.6978], ["O", 0.9821, 0.6836, 0.916], ["O", 0.3, 0.0199, 0.7547], ["N", 0.4954, 0.1618, 0.9089], ["O", 0.4883, 0.3362, 0.86], ["O", 0.7888, 0.4357, 0.8974], ["N", 0.8091, 0.9744, 0.701], ["Al", 0.182, 0.3181, 0.8344], ["O", 0.3697, 0.4858, 0.9016], ["O", 0.1156, 0.2236, 0.9121], ["O", 0.1579, 0.1635, 0.6984]]}, "structure_after_r2scan": {"lattice_angstrom": [[9.228, 5.328, 0.0], [-9.228, 5.328, 0.0], [0.0, 0.0, 44.997]], "sites_fractional": [["Si", 0.0045, 0.5023, 0.6084], ["Si", 0.1665, 0.834, 0.6097], ["Si", 0.0013, 0.9969, 0.6105], ["Si", 0.1674, 0.3304, 0.6087], ["Si", 0.3395, 0.6665, 0.61], ["Si", 0.3338, 0.1653, 0.609], ["Si", 0.5011, 0.497, 0.607], ["Si", 0.6664, 0.8281, 0.6099], ["Si", 0.4972, 0.994, 0.6108], ["Si", 0.6723, 0.336, 0.6089], ["Si", 0.8331, 0.663, 0.6085], ["Si", 0.8379, 0.1707, 0.61], ["C", 0.1724, 0.6693, 0.5965], ["C", 0.3338, 0.9982, 0.5956], ["C", 0.1659, 0.1631, 0.595], ["C", 0.3346, 0.4991, 0.5952], ["C", 0.503, 0.8322, 0.5954], ["C", 0.5028, 0.3312, 0.5952], ["C", 0.6681, 0.6651, 0.5943], ["C", 0.8343, 0.9994, 0.5975], ["C", 0.6664, 0.1646, 0.597], ["C", 0.8366, 0.5, 0.5942], ["C", 0.9995, 0.831, 0.5955], ["C", 0.0022, 0.3343, 0.5947], ["Si", 0.1682, 0.6675, 0.5536], ["Si", 0.3332, 0.9993, 0.5535], ["Si", 0.1659, 0.1653, 0.5533], ["Si", 0.3334, 0.5002, 0.5531], ["Si", 0.5005, 0.833, 0.5535], ["Si", 0.5006, 0.3326, 0.553], ["Si", 0.667, 0.6667, 0.5528], ["Si", 0.8335, 0.0, 0.554], ["Si", 0.6662, 0.1661, 0.5539], ["Si", 0.8337, 0.5, 0.5528], ["Si", 1.0, 0.833, 0.5533], ["Si", 0.0001, 0.3333, 0.5531], ["C", 0.1667, 0.5, 0.5392], ["C", 0.3333, 0.8333, 0.5392], ["C", 0.1667, 1.0, 0.5392], ["C", 0.3333, 0.3333, 0.5392], ["C", 0.5, 0.6667, 0.5392], ["C", 0.5, 0.1667, 0.5392], ["C", 0.6667, 0.5, 0.5392], ["C", 0.8333, 0.8333, 0.5392], ["C", 0.6667, 1.0, 0.5392], ["C", 0.8333, 0.3333, 0.5392], ["C", 0.0, 0.6667, 0.5392], ["C", 0.0, 0.1667, 0.5392], ["Si", 0.1667, 0.5, 0.4971], ["Si", 0.3333, 0.8333, 0.4971], ["Si", 0.1667, 1.0, 0.4971], ["Si", 0.3333, 0.3333, 0.4971], ["Si", 0.5, 0.6667, 0.4971], ["Si", 0.5, 0.1667, 0.4971], ["Si", 0.6667, 0.5, 0.4971], ["Si", 0.8333, 0.8333, 0.4971], ["Si", 0.6667, 1.0, 0.4971], ["Si", 0.8333, 0.3333, 0.4971], ["Si", 0.0, 0.6667, 0.4971], ["Si", 0.0, 0.1667, 0.4971], ["C", 0.1667, 0.6667, 0.4831], ["C", 0.3333, 0.0, 0.4831], ["C", 0.1667, 0.1667, 0.4831], ["C", 0.3333, 0.5, 0.4831], ["C", 0.5, 0.8333, 0.4831], ["C", 0.5, 0.3333, 0.4831], ["C", 0.6667, 0.6667, 0.4831], ["C", 0.8333, 0.0, 0.4831], ["C", 0.6667, 0.1667, 0.4831], ["C", 0.8333, 0.5, 0.4831], ["C", 0.0, 0.8333, 0.4831], ["C", 0.0, 0.3333, 0.4831], ["Si", 0.1667, 0.6667, 0.4411], ["Si", 0.3333, 0.0, 0.4411], ["Si", 0.1667, 0.1667, 0.4411], ["Si", 0.3333, 0.5, 0.4411], ["Si", 0.5, 0.8333, 0.4411], ["Si", 0.5, 0.3333, 0.4411], ["Si", 0.6667, 0.6667, 0.4411], ["Si", 0.8333, 0.0, 0.4411], ["Si", 0.6667, 0.1667, 0.4411], ["Si", 0.8333, 0.5, 0.4411], ["Si", 0.0, 0.8333, 0.4411], ["Si", 0.0, 0.3333, 0.4411], ["C", 1.0, 0.5, 0.4273], ["C", 0.1667, 0.8333, 0.4273], ["C", 0.0, 0.0, 0.4273], ["C", 0.1667, 0.3333, 0.4273], ["C", 0.3333, 0.6667, 0.4273], ["C", 0.3333, 0.1667, 0.4273], ["C", 0.5, 0.5, 0.4273], ["C", 0.6667, 0.8333, 0.4273], ["C", 0.5, 1.0, 0.4273], ["C", 0.6667, 0.3333, 0.4273], ["C", 0.8333, 0.6667, 0.4273], ["C", 0.8333, 0.1667, 0.4273], ["Si", 1.0, 0.5, 0.3852], ["Si", 0.1667, 0.8333, 0.3852], ["Si", 0.0, 0.0, 0.3852], ["Si", 0.1667, 0.3333, 0.3852], ["Si", 0.3333, 0.6667, 0.3852], ["Si", 0.3333, 0.1667, 0.3852], ["Si", 0.5, 0.5, 0.3852], ["Si", 0.6667, 0.8333, 0.3852], ["Si", 0.5, 1.0, 0.3852], ["Si", 0.6667, 0.3333, 0.3852], ["Si", 0.8333, 0.6667, 0.3852], ["Si", 0.8333, 0.1667, 0.3852], ["C", 0.1667, 0.6667, 0.3712], ["C", 0.3333, 0.0, 0.3712], ["C", 0.1667, 0.1667, 0.3712], ["C", 0.3333, 0.5, 0.3712], ["C", 0.5, 0.8333, 0.3712], ["C", 0.5, 0.3333, 0.3712], ["C", 0.6667, 0.6667, 0.3712], ["C", 0.8333, 0.0, 0.3712], ["C", 0.6667, 0.1667, 0.3712], ["C", 0.8333, 0.5, 0.3712], ["C", 0.0, 0.8333, 0.3712], ["C", 0.0, 0.3333, 0.3712], ["H", 0.1667, 0.6667, 0.3474], ["H", 0.3333, 0.0, 0.3474], ["H", 0.1667, 0.1667, 0.3474], ["H", 0.3333, 0.5, 0.3474], ["H", 0.5, 0.8333, 0.3474], ["H", 0.5, 0.3333, 0.3474], ["H", 0.6667, 0.6667, 0.3474], ["H", 0.8333, 0.0, 0.3474], ["H", 0.6667, 0.1667, 0.3474], ["H", 0.8333, 0.5, 0.3474], ["H", 0.0, 0.8333, 0.3474], ["H", 0.0, 0.3333, 0.3474], ["Si", 0.0008, 0.503, 0.0021], ["Si", 0.1622, 0.8295, 1.0], ["Si", 0.9976, 0.9947, 0.9981], ["Si", 0.1656, 0.3324, 0.0023], ["Si", 0.331, 0.669, 0.0001], ["Si", 0.332, 0.1689, 0.0006], ["Si", 0.4972, 0.5056, 0.9979], ["Si", 0.6608, 0.8384, 0.9986], ["Si", 0.4984, 0.0002, 0.0005], ["Si", 0.666, 0.3362, 0.9991], ["Si", 0.83, 0.6654, 0.9987], ["Si", 0.8344, 0.1698, 0.9984], ["C", 0.1663, 0.6681, 0.0149], ["C", 0.3304, 0.0004, 0.0131], ["C", 0.1647, 0.1649, 0.014], ["C", 0.3313, 0.5017, 0.0136], ["C", 0.4954, 0.8342, 0.0148], ["C", 0.4993, 0.3371, 0.0129], ["C", 0.6653, 0.67, 0.0122], ["C", 0.833, 0.0017, 0.0123], ["C", 0.6662, 0.1685, 0.0129], ["C", 0.8311, 0.5001, 0.0134], ["C", 0.9963, 0.8301, 0.0136], ["C", 0.9995, 0.3345, 0.0147], ["Si", 0.167, 0.6671, 0.0564], ["Si", 0.3325, 0.9997, 0.0557], ["Si", 0.1661, 0.1658, 0.056], ["Si", 0.3333, 0.5007, 0.0558], ["Si", 0.4991, 0.8334, 0.0561], ["Si", 0.5, 0.3344, 0.0554], ["Si", 0.6666, 0.6675, 0.0549], ["Si", 0.8333, 0.0001, 0.0549], ["Si", 0.6669, 0.1669, 0.0554], ["Si", 0.8324, 0.4999, 0.0558], ["Si", 0.9987, 0.8324, 0.0556], ["Si", 0.9997, 0.3331, 0.0563], ["C", 0.1667, 0.5, 0.0698], ["C", 0.3333, 0.8333, 0.0698], ["C", 0.1667, 1.0, 0.0698], ["C", 0.3333, 0.3333, 0.0698], ["C", 0.5, 0.6667, 0.0698], ["C", 0.5, 0.1667, 0.0698], ["C", 0.6667, 0.5, 0.0698], ["C", 0.8333, 0.8333, 0.0698], ["C", 0.6667, 1.0, 0.0698], ["C", 0.8333, 0.3333, 0.0698], ["C", 0.0, 0.6667, 0.0698], ["C", 0.0, 0.1667, 0.0698], ["Si", 0.1667, 0.5, 0.1119], ["Si", 0.3333, 0.8333, 0.1119], ["Si", 0.1667, 1.0, 0.1119], ["Si", 0.3333, 0.3333, 0.1119], ["Si", 0.5, 0.6667, 0.1119], ["Si", 0.5, 0.1667, 0.1119], ["Si", 0.6667, 0.5, 0.1119], ["Si", 0.8333, 0.8333, 0.1119], ["Si", 0.6667, 1.0, 0.1119], ["Si", 0.8333, 0.3333, 0.1119], ["Si", 0.0, 0.6667, 0.1119], ["Si", 0.0, 0.1667, 0.1119], ["C", 0.1667, 0.6667, 0.1259], ["C", 0.3333, 0.0, 0.1259], ["C", 0.1667, 0.1667, 0.1259], ["C", 0.3333, 0.5, 0.1259], ["C", 0.5, 0.8333, 0.1259], ["C", 0.5, 0.3333, 0.1259], ["C", 0.6667, 0.6667, 0.1259], ["C", 0.8333, 0.0, 0.1259], ["C", 0.6667, 0.1667, 0.1259], ["C", 0.8333, 0.5, 0.1259], ["C", 0.0, 0.8333, 0.1259], ["C", 0.0, 0.3333, 0.1259], ["Si", 0.1667, 0.6667, 0.1679], ["Si", 0.3333, 0.0, 0.1679], ["Si", 0.1667, 0.1667, 0.1679], ["Si", 0.3333, 0.5, 0.1679], ["Si", 0.5, 0.8333, 0.1679], ["Si", 0.5, 0.3333, 0.1679], ["Si", 0.6667, 0.6667, 0.1679], ["Si", 0.8333, 0.0, 0.1679], ["Si", 0.6667, 0.1667, 0.1679], ["Si", 0.8333, 0.5, 0.1679], ["Si", 0.0, 0.8333, 0.1679], ["Si", 0.0, 0.3333, 0.1679], ["C", 1.0, 0.5, 0.1817], ["C", 0.1667, 0.8333, 0.1817], ["C", 0.0, 0.0, 0.1817], ["C", 0.1667, 0.3333, 0.1817], ["C", 0.3333, 0.6667, 0.1817], ["C", 0.3333, 0.1667, 0.1817], ["C", 0.5, 0.5, 0.1817], ["C", 0.6667, 0.8333, 0.1817], ["C", 0.5, 1.0, 0.1817], ["C", 0.6667, 0.3333, 0.1817], ["C", 0.8333, 0.6667, 0.1817], ["C", 0.8333, 0.1667, 0.1817], ["Si", 1.0, 0.5, 0.2238], ["Si", 0.1667, 0.8333, 0.2238], ["Si", 0.0, 0.0, 0.2238], ["Si", 0.1667, 0.3333, 0.2238], ["Si", 0.3333, 0.6667, 0.2238], ["Si", 0.3333, 0.1667, 0.2238], ["Si", 0.5, 0.5, 0.2238], ["Si", 0.6667, 0.8333, 0.2238], ["Si", 0.5, 1.0, 0.2238], ["Si", 0.6667, 0.3333, 0.2238], ["Si", 0.8333, 0.6667, 0.2238], ["Si", 0.8333, 0.1667, 0.2238], ["C", 0.1667, 0.6667, 0.2378], ["C", 0.3333, 0.0, 0.2378], ["C", 0.1667, 0.1667, 0.2378], ["C", 0.3333, 0.5, 0.2378], ["C", 0.5, 0.8333, 0.2378], ["C", 0.5, 0.3333, 0.2378], ["C", 0.6667, 0.6667, 0.2378], ["C", 0.8333, 0.0, 0.2378], ["C", 0.6667, 0.1667, 0.2378], ["C", 0.8333, 0.5, 0.2378], ["C", 0.0, 0.8333, 0.2378], ["C", 0.0, 0.3333, 0.2378], ["H", 0.1667, 0.6667, 0.2616], ["H", 0.3333, 0.0, 0.2616], ["H", 0.1667, 0.1667, 0.2616], ["H", 0.3333, 0.5, 0.2616], ["H", 0.5, 0.8333, 0.2616], ["H", 0.5, 0.3333, 0.2616], ["H", 0.6667, 0.6667, 0.2616], ["H", 0.8333, 0.0, 0.2616], ["H", 0.6667, 0.1667, 0.2616], ["H", 0.8333, 0.5, 0.2616], ["H", 0.0, 0.8333, 0.2616], ["H", 0.0, 0.3333, 0.2616], ["O", 0.3882, 0.2742, 0.7485], ["O", 0.52, 0.0201, 0.8006], ["O", 0.6578, 0.2146, 0.8511], ["Ga", 0.3296, 0.9727, 0.8969], ["O", 0.5631, 0.354, 0.6958], ["O", 0.1984, 0.5163, 0.7377], ["O", 0.0186, 0.3294, 0.6943], ["O", 0.3316, 0.1659, 0.6448], ["O", 0.9764, 0.901, 0.8118], ["Ga", 0.4654, 0.4768, 0.8652], ["N", 0.1351, 0.6474, 0.8623], ["O", 0.1523, 0.3136, 0.9649], ["Al", 0.0126, 0.3488, 0.9496], ["Ga", 0.1894, 0.0351, 0.6687], ["Ga", 0.0197, 0.8384, 0.94], ["O", 0.6595, 0.8032, 0.6467], ["O", 0.8501, 0.2009, 0.6463], ["N", 0.0218, 0.9936, 0.9607], ["Al", 0.4882, 0.8576, 0.7839], ["Ga", 0.9385, 0.5637, 0.8731], ["O", 0.9131, 0.3204, 0.7503], ["Al", 0.5, 0.6295, 0.6684], ["O", 0.6481, 0.5474, 0.9122], ["O", 0.1784, 0.1502, 0.8545], ["O", 0.1221, 0.7563, 0.8011], ["O", 0.8285, 0.3046, 0.8015], ["O", 0.5916, 0.3092, 0.7951], ["Al", 0.859, 0.3716, 0.6667], ["Ga", 0.8216, 0.809, 0.6719], ["Ga", 0.2356, 0.8073, 0.8363], ["O", 0.8213, 0.774, 0.7529], ["O", 0.8557, 0.1996, 0.9625], ["O", 0.0799, 0.0567, 0.7527], ["O", 0.1661, 0.3253, 0.6438], ["Al", 0.1666, 0.6549, 0.7743], ["Al", 0.4809, 0.833, 0.9419], ["N", 0.34, 0.4857, 0.8351], ["Al", 0.3222, 0.8988, 0.7269], ["O", 0.9284, 0.518, 0.696], ["O", 0.3404, 0.7838, 0.757], ["Al", 0.1762, 0.3828, 0.896], ["O", 0.8548, 0.932, 0.8848], ["O", 0.8368, 0.658, 0.9618], ["Ga", 0.5546, 0.1754, 0.7044], ["O", 0.697, 0.3643, 0.646], ["Al", 0.7242, 0.3573, 0.8233], ["Ga", 0.0546, 0.7039, 0.6781], ["O", 0.5514, 0.7586, 0.9132], ["Al", 0.6472, 0.4847, 0.666], ["O", 0.0666, 0.2143, 0.8015], ["Al", 0.6679, 0.8311, 0.8805], ["O", 0.1599, 0.8413, 0.6471], ["O", 0.7299, 0.4822, 0.7467], ["Ga", 0.1861, 0.3255, 0.6828], ["Al", 0.0225, 0.4599, 0.7242], ["O", 0.1435, 0.9617, 0.9068], ["Al", 0.1661, 0.1641, 0.9466], ["O", 0.1205, 0.4976, 0.7974], ["Al", 0.0976, 0.0581, 0.7926], ["Ga", 0.1841, 0.5361, 0.8383], ["N", 0.3543, 0.9902, 0.8537], ["Al", 0.4894, 0.6981, 0.8321], ["O", 0.579, 0.7533, 0.7981], ["O", 0.5, 0.9706, 0.7057], ["O", 0.6555, 0.334, 0.9618], ["Al", 0.338, 0.1485, 0.8421], ["O", 0.0015, 0.5105, 0.6446], ["O", 0.0291, 0.6175, 0.7474], ["Ga", 0.0461, 0.0426, 0.8859], ["Al", 0.2478, 0.1189, 0.7307], ["O", 0.6563, 0.631, 0.6882], ["Al", 0.9882, 0.3215, 0.7865], ["O", 0.0868, 0.3457, 0.861], ["O", 0.2905, 0.1371, 0.8037], ["O", 0.3639, 0.6739, 0.6473], ["O", 0.5818, 0.8942, 0.8544], ["O", 0.4806, 0.9701, 0.6467], ["Al", 0.6501, 0.74, 0.7645], ["O", 0.357, 0.7451, 0.8174], ["O", 0.9995, 0.9806, 0.6477], ["Ga", 0.7385, 0.3188, 0.7646], ["O", 0.4945, 0.0074, 0.9632], ["Al", 0.3958, 0.8286, 0.6728], ["N", 0.8299, 0.5488, 0.8373], ["O", 0.0141, 0.5029, 0.9655], ["O", 0.8214, 0.6524, 0.6456], ["O", 0.6, 0.6689, 0.8586], ["O", 0.3362, 0.175, 0.9624], ["Ga", 0.545, 0.4328, 0.7323], ["Al", 0.6108, 0.2822, 0.8834], ["Ga", 0.9408, 0.7188, 0.816], ["O", 0.7426, 0.2284, 0.6928], ["O", 0.1044, 0.4633, 0.9191], ["O", 0.5098, 0.497, 0.6436], ["O", 0.5137, 0.5855, 0.745], ["Al", 0.7859, 0.5327, 0.9291], ["O", 0.3593, 0.4792, 0.6931], ["Al", 0.3703, 0.5863, 0.7242], ["O", 0.1508, 0.8065, 0.9634], ["Ga", 0.1584, 0.6606, 0.9357], ["Ga", 0.8599, 0.1443, 0.6861], ["O", 0.3159, 0.0449, 0.701], ["Ga", 0.8859, 0.6508, 0.732], ["Al", 0.5441, 0.0276, 0.8399], ["O", 0.2375, 0.7634, 0.6964], ["O", 0.5759, 0.1767, 0.746], ["O", 0.6237, 0.8867, 0.7529], ["Al", 0.6211, 0.9066, 0.7152], ["O", 0.327, 0.8185, 0.9178], ["N", 0.9664, 0.8019, 0.7005], ["Al", 0.5017, 0.1707, 0.9472], ["O", 0.33, 0.6828, 0.9631], ["O", 0.4852, 0.5146, 0.9623], ["Al", 0.5168, 0.5806, 0.926], ["O", 0.6318, 0.851, 0.9641], ["Ga", 0.935, 0.9344, 0.7269], ["Al", 0.4385, 0.1594, 0.7755], ["O", 0.4825, 0.7425, 0.6981], ["O", 0.9796, 0.6624, 0.9169], ["O", 0.2952, 0.0036, 0.7542], ["N", 0.4904, 0.1467, 0.9088], ["O", 0.4845, 0.3148, 0.8594], ["O", 0.7866, 0.4151, 0.898], ["N", 0.8057, 0.9619, 0.7007], ["Al", 0.1762, 0.295, 0.8342], ["O", 0.3664, 0.467, 0.9012], ["O", 0.1171, 0.207, 0.9118], ["O", 0.1558, 0.1508, 0.6981]]}, "definitions": "The barrier for holes is the channel's valence edge less the insulator's, and that for electrons is the insulator's conduction edge less the channel's. By our own rule, the glass's valence edge passes over one filled level for every 20 anions, which in oxides usually puts it 0.2 to 0.7 eV under the highest, and with nitrogen can put it further. Its conduction edge passes over up to as many empty levels that are spread over fewer than ten atoms.", "run_times": ["r²SCAN and HSE06 on the channel's crystal (8 atoms): 8 s on 16 vCPUs (Intel Xeon).", "melt, quench and vibrations of the glass with PET-MAD, 6 runs (126 atoms): 2,597 to 2,928 s each on 4 vCPUs (AMD EPYC).", "r²SCAN relaxation of the glass in the DFT code, 6 runs (126 atoms): 178 to 878 s each on 16 vCPUs (AMD EPYC, Intel Xeon).", "levels of the glass in the DFT code, once with HSE06 and twice with dielectric-dependent PBE0, 6 runs (126 atoms): 267 to 640 s each on 16 vCPUs (AMD EPYC, Intel Xeon).", "melt and quench of the insulator on the channel with PET-MAD, 10 runs (296 atoms): 1,294 to 2,196 s each on 16 vCPUs (AMD EPYC).", "r²SCAN relaxation of the stack in the DFT code, 10 runs (392 atoms): 162 to 432 s each on 16 vCPUs (AMD EPYC, Intel Xeon)."]}